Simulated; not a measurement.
{"formula": "C10H8MnN14", "space_group": "P-1", "property": "band gap", "method": {"name": "HSE06, without phonons or spin–orbit coupling", "program": "dft", "known_error": "We have no test on such magnets, and in our tests on 44 magnetic insulators of 3d metals HSE06 missed the measured gap by 0.7 eV on average."}, "notes": ["Whether the gap is direct is judged in the zone of the magnetic cell, which is twice as large as the crystal's primitive cell and folds its bands.", "Excitations within a partly filled d shell can absorb light far below this gap.", "The remaining notes are on the crystal's structure and ground state.", "r²SCAN makes azides too stable beside N₂. So an azide can seem stable though the real one would release energy by giving off N₂.", "r²SCAN+rVV10 can choose the wrong magnetic order, or give one to a crystal that really has none."], "structure": {"cell": {"a": 8.172, "b": 8.155, "c": 11.838, "alpha": 83.24, "beta": 69.85, "gamma": 79.85}, "sites": [["Mn", "2i", 0.0374, 0.2966, 0.4802], ["C", "2i", 0.217, 0.7923, 0.2589], ["C", "2i", 0.2894, 0.3306, 0.2154], ["C", "2i", 0.3577, 0.7609, 0.3993], ["C", "2i", 0.3579, 0.8527, 0.1709], ["C", "2i", 0.3993, 0.6699, 0.8611], ["C", "2i", 0.3985, 0.6965, 0.7424], ["C", "2i", 0.4408, 0.3433, 0.118], ["C", "2i", 0.4426, 0.2922, 0.3487], ["C", "2i", 0.4953, 0.1326, 0.7988], ["C", "2i", 0.495, 0.1795, 0.6815], ["N", "2i", 0.0367, 0.315, 0.0478], ["N", "2i", 0.0428, 0.843, 0.6347], ["N", "2i", 0.0921, 0.0348, 0.8639], ["N", "2i", 0.0951, 0.4718, 0.5834], ["N", "2i", 0.105, 0.9669, 0.6022], ["N", "2i", 0.1133, 0.4424, 0.6803], ["N", "2i", 0.1043, 0.673, 0.9488], ["N", "2i", 0.1313, 0.4137, 0.7736], ["N", "2i", 0.1678, 0.0907, 0.57], ["N", "2i", 0.2144, 0.7478, 0.3722], ["N", "2i", 0.2223, 0.0566, 0.8687], ["N", "2i", 0.2493, 0.6584, 0.9629], ["N", "2i", 0.2884, 0.3058, 0.3295], ["N", "2i", 0.3558, 0.0701, 0.8905], ["H", "2i", 0.1003, 0.7807, 0.2386], ["H", "2i", 0.1637, 0.3387, 0.2019], ["H", "2i", 0.2773, 0.7086, 0.7217], ["H", "2i", 0.3539, 0.89, 0.081], ["H", "2i", 0.3508, 0.7219, 0.4914], ["H", "2i", 0.3841, 0.1685, 0.6539], ["H", "2i", 0.4351, 0.3621, 0.0273], ["H", "2i", 0.4359, 0.2704, 0.4422]], "relaxed_in": "r²SCAN+rVV10", "starting_structure": "a measured one from the Crystallography Open Database"}, "values": {"band_gap_eV": 2.84, "gap_type": "indirect, but nearly direct", "least_direct_gap_eV": 2.85}, "ground_state": {"method": "r²SCAN+rVV10", "program": "dft", "energy_above_hull_meV_per_atom": 376, "band_gap_eV": 1.6, "magnetic_order": "antiferromagnetic"}, "run_times": {"this_property": ["HSE06 single point with band energies (132 atoms, 4 k-points, bands at 2 k-points, spin-polarised): 2.5 min on 32 vCPUs (AMD EPYC)."]}}